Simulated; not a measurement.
{"property": "migration barrier, by several methods", "host": "SiC", "host_structure": "4H", "defect": "interstitial Ge", "charge": 2, "unpaired_electrons": 0, "definition": "The highest point of the lowest path that was found on which the guest can travel without end in at least one direction, counted from the defect's lowest form (a form is a relaxed local minimum), at a fixed charge and spin. As for diffusion in equilibrium, the path needn't pass through that form, though a guest that starts there has to get out of it first. The guest may take a host atom's site while that atom stays beside it (within 3.3 Å for the lowest form, unless the path has a lower one, and about 4.7 Å on the way, or 0.3 Å more in the larger cell). It leaves out the energy to form the defect, and any trapping at others. That path is r²SCAN's, for travel within the (0 0 1) plane. A rough first look in r²SCAN tried the charges +4, +2 and 0. This one was taken as the lowest of those over part of the gap. It needn't be the stable one at a given Fermi level.", "in_every_method": "The structures are r²SCAN's, in fixed supercells on the host's r²SCAN lattice, and the other methods' values are at those. A method shares the doubts of those that it builds on. There is no zero-point, thermal or spin–orbit term, and the two functionals have no added dispersion term. The values are for supercells with no spin polarisation, and a state with opposite moments on two parts of the defect can be lower. A charged cell has a uniform background, and no correction, which would nearly cancel in a barrier.", "check_against_measurements": "Only the two functionals were set against measurements of anything like this defect. The search can miss a lower form or path, which no later method would mend, and a measured barrier can include trapping or be along a harder direction.", "methods": [{"method": "r²SCAN", "program": "dft", "how": "Plane-wave PAW DFT, on the host's r²SCAN lattice, with the supercell fixed and all atoms free. Forms were relaxed from many starts and joined by climbing-image elastic bands, in r²SCAN at 420 eV, in 96 sites with one mean-value k-point. The search then went on from its low forms and hops in 400 sites with one mean-value k-point. In all it took 134 relaxations and 139 bands in r²SCAN. r²SCAN's barrier is from single points on the deciding structures, at 520 eV with 2×2×2 k-points. Those runs were made earlier, and aren't among the times below.", "known_error": "It missed 10 loosely measured barriers of interstitials, most in nitrides, by 0.43 eV on average (at worst 1.15 too low).", "barrier_eV": 2.06}, {"method": "HSE06", "program": "dft", "how": "r²SCAN's value, plus the change from r²SCAN to HSE06 in self-consistent single points, in 96 sites at 520 eV with one mean-value k-point.", "known_error": "With its own structures it did about as well as r²SCAN on those.", "barrier_eV": 2.14}, {"method": "RPA+ on r²SCAN's orbitals", "program": "dft", "how": "r²SCAN's value, plus the change from r²SCAN to exact exchange with random-phase correlation and a local short-range correction, evaluated once on r²SCAN's orbitals. That is for the whole cell of 96 sites at 500 eV, without the cores' correlation, at the one k-point (½, ½, 0).", "known_error": "It wasn't checked on this sort of defect, and was no nearer than r²SCAN to other guests' measured barriers. Another k-point moved its change by up to 0.24 eV in a test with a small gap, and by 0.03 or less in four others.", "barrier_eV": 2.07, "each_run_with_its_scf": ["10.7 minutes on 32 vCPUs, with 19 GiB", "11.5 minutes on 32 vCPUs, with 19 GiB"]}, {"method": "RPA+ on HSE06's orbitals", "program": "dft", "how": "HSE06's value, plus the change from HSE06 to exact exchange with random-phase correlation and a local short-range correction, evaluated once on HSE06's orbitals. That is for the whole cell of 96 sites at 500 eV, without the cores' correlation, at the one k-point (½, ½, 0).", "known_error": "It wasn't checked on this sort of defect, and was no nearer than r²SCAN to other guests' measured barriers. Other k-points moved its change by up to 0.05 eV in five hops in Si and Ge.", "barrier_eV": 2.06, "each_run_with_its_scf": ["12.7 minutes on 32 vCPUs, with 24 GiB", "12.0 minutes on 32 vCPUs, with 24 GiB"]}, {"method": "CCSD(T) embedded in RPA+", "program": "dft", "how": "The value in RPA+ on HSE06's orbitals, plus the change when coupled cluster with singles, doubles and perturbative triples replaces it for 76 electrons on and around 1 Ge, 2 Si and 8 C, in the same cell and at the same k-point. It keeps about 8 to 11 virtual natural orbitals for each occupied one, with an MP2 correction for more. The rest of the crystal stays in RPA+.", "known_error": "It wasn't checked on this sort of defect, and was no nearer than r²SCAN to other guests' measured barriers. A larger region or more virtual orbitals moved it by up to 0.03 eV in five simple closed-shell hops.", "barrier_eV": 2.05, "each_run_with_its_scf_and_rpa": ["60.0 minutes on 32 vCPUs, with 40 GiB", "62.6 minutes on 32 vCPUs, with 40 GiB"]}], "warnings_in_those_runs": {"correlation_precision": "With these settings, the correlated method runs partly below double precision."}, "structures": {"about": "r²SCAN's places in the smaller cell, in Å, of the atoms near the change, at the minimum and then at the saddle, where like atoms are paired by nearness. The saddle needn't lie beside the minimum, so the arrows needn't show a single hop, and an atom's periodic image may be nearer to the guest than the place that is shown. A star marks CCSD(T)'s region.", "unit_cell_ang": [[3.078, 0.0, 0.0], [-1.539, 2.665, 0.0], [0.0, 0.0, 10.077]], "supercell_ang": [[0.0, 0.0, 10.077], [0.0, 10.661, 0.0], [-9.233, -5.33, 0.0]], "atoms": ["Ge* 0.00 0.00 0.00 → -0.46 1.23 -2.08", "Si* 1.71 -0.99 -1.34 → 0.21 -0.16 -0.02", "Si* -1.40 0.81 -2.70 → -1.87 0.93 -3.86", "C* -2.92 -0.10 -3.30 → -3.13 -0.20 -3.42", "C* 0.16 -0.09 1.87 → 0.19 -0.11 1.82", "C* 3.23 -1.86 -0.75 → 3.25 -1.88 -0.76", "C* -1.48 0.85 -0.81 → -1.37 0.79 -0.52", "C* -1.38 2.58 -3.30 → -1.41 2.68 -3.38", "C* 0.12 -0.07 -3.34 → 0.28 -0.14 -3.36", "C* 0.20 -1.93 -0.77 → 0.17 -1.87 -0.76", "C* 1.77 0.79 -0.78 → 1.71 0.77 -0.77", "C -2.90 1.67 -5.81 → -2.88 1.63 -5.71", "Si -2.92 -0.10 -5.18 → -3.06 -0.27 -5.36", "Si 3.26 -1.88 -2.79 → 3.24 -1.88 -2.65", "Si 0.16 -1.89 -2.79 → 0.17 -1.88 -2.65", "Si 1.72 0.81 -2.79 → 1.82 0.79 -2.70", "Si -1.37 2.58 -5.18 → -1.30 2.69 -5.33", "Si 1.71 -2.95 -0.02 → 1.72 -2.77 -0.14", "Si 3.41 -0.01 -0.02 → 3.27 -0.11 -0.14", "Si 0.17 3.45 -2.67 → 0.23 3.49 -2.66", "Si -1.40 2.60 -0.14 → -1.39 2.62 -0.03", "C 0.17 3.43 -0.77 → 0.16 3.47 -0.75", "Si 0.15 -0.09 -5.21 → 0.19 -0.10 -5.23", "C 1.71 -2.82 -3.35 → 1.71 -2.75 -3.29", "C 3.30 -0.07 -3.35 → 3.31 -0.12 -3.31", "C -1.39 -1.00 -5.79 → -1.40 -1.00 -5.81", "C 1.71 2.59 -3.31 → 1.76 2.58 -3.32", "Si -4.45 0.79 -2.67 → -4.53 0.79 -2.67", "C 0.17 1.70 -5.79 → 0.19 1.70 -5.82", "Si -2.95 -0.09 -0.14 → -2.94 -0.12 -0.14", "Si -1.40 -1.00 2.42 → -1.37 -1.00 2.37", "Si 0.17 1.72 2.42 → 0.20 1.69 2.37", "Si 1.72 -0.99 2.41 → 1.74 -1.01 2.39", "Si -2.91 3.47 -2.67 → -2.95 3.50 -2.64", "Si -1.39 -2.79 -0.12 → -1.37 -2.76 -0.15", "Si -2.90 -1.87 -2.67 → -2.92 -1.90 -2.67", "C -4.43 2.56 -3.31 → -4.45 2.57 -3.28", "Si 1.72 2.60 -0.12 → 1.72 2.57 -0.15"]}, "run_times": ["r²SCAN single point, in the DFT code, 2 runs (97 atoms): 7 to 9 s each on 16 vCPUs (AMD EPYC).", "HSE06 single point, in the DFT code, 2 runs (97 atoms): 26 to 30 s each on 16 vCPUs (AMD EPYC).", "RPA+ single point on r²SCAN's orbitals, in the DFT code, 2 runs (97 atoms): 642 to 693 s each on 32 vCPUs (AMD EPYC).", "RPA+ single point on HSE06's orbitals, in the DFT code, 2 runs (97 atoms): 720 to 762 s each on 32 vCPUs (AMD EPYC).", "CCSD(T) within RPA+ single point on HSE06's orbitals, in the DFT code, 2 runs (97 atoms): 3,605 to 3,760 s each on 32 vCPUs (AMD EPYC)."]}